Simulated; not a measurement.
{"series": "Fluorite oxides with 4 Sn on cation sites, in a cell of 32 formula units, stress-free", "what_changes": "the host", "about": "These values are gathered from the members' own records, and the series may have further members that aren't given here. A pair of members is compared in the methods that have both. The methods disagree on it if two put it in opposite orders, each by more than any stated margin, and it's otherwise too close to tell if one is within that margin. Signs are counted likewise. A percentage is null where the mean size is within the margin. Agreement between methods doesn't show that they're right.", "quantities": [{"quantity": "the monoclinic (P2₁/c) phase's energy over the polar phase's, in meV per formula unit", "methods_and_checks": ["DFT, from structures that the learned potential PET-MAD proposed. Each semilocal functional has its own relaxations, and any other method is a single point on those of r²SCAN+rVV10. The nearest checks against measurements follow, for r²SCAN+rVV10. The tetragonal phase's energy over the monoclinic's at 0 K, against the heats of that change in hot HfO2 and ZrO2: 28% too high on 2 values (mark 30%); the change is 98% off. This missed our marks. Whether the dopants with which one lab found a high remanent polarisation (Y, La, Sr, Ba, Nd, Sm and Er) favour polar over monoclinic HfO2, at 6.25%, more than those with a low one (Al, Ga, In, Mg, Co and Ni): 42 of 42 pairs go the right way. This met our marks. The order within either group wasn't tested. Which way HfO2's phases move with more Y, Sr, Ba, Mg or Ce, against experiment: 5 of 6 go the right way. This met our marks. The wrong one is Mg's."], "members": [{"member": "Hf0.5Zr0.5O2", "r²SCAN+rVV10": -28.6, "r²SCAN": -44.4, "PBEsol": -44.7, "LDA": -32.8, "HSE06": -55.1}, {"member": "HfO2", "r²SCAN+rVV10": -34.3, "r²SCAN": -51.3, "PBEsol": -49.5, "LDA": -38.4, "HSE06": -59.9}, {"member": "ZrO2", "r²SCAN+rVV10": -24.3, "r²SCAN": -39.1, "PBEsol": -41.2, "LDA": -28.8, "HSE06": -50.9}], "agreement": {"margin": 2.0, "all methods": {"on_each_member's_sign": {"agree": 3, "disagree": 0}, "on_each_pair's_order": {"agree": 3, "disagree": 0}}, "r²SCAN against r²SCAN+rVV10": {"on_each_member's_sign": {"agree": 3, "disagree": 0}, "on_each_pair's_order": {"agree": 3, "disagree": 0}, "mean_difference": -15.9, "mean_absolute_difference_as_percent_of_the_mean_size": 54.6, "mean_absolute_difference_in_changes_between_members_as_percent_of_their_mean_size": 22.0}, "PBEsol against r²SCAN+rVV10": {"on_each_member's_sign": {"agree": 3, "disagree": 0}, "on_each_pair's_order": {"agree": 3, "disagree": 0}, "mean_difference": -16.1, "mean_absolute_difference_as_percent_of_the_mean_size": 55.3, "mean_absolute_difference_in_changes_between_members_as_percent_of_their_mean_size": 17.0}, "LDA against r²SCAN+rVV10": {"on_each_member's_sign": {"agree": 3, "disagree": 0}, "on_each_pair's_order": {"agree": 3, "disagree": 0}, "mean_difference": -4.27, "mean_absolute_difference_as_percent_of_the_mean_size": 14.7, "mean_absolute_difference_in_changes_between_members_as_percent_of_their_mean_size": 4.0}, "HSE06 against r²SCAN+rVV10": {"on_each_member's_sign": {"agree": 3, "disagree": 0}, "on_each_pair's_order": {"agree": 3, "disagree": 0}, "mean_difference": -26.2, "mean_absolute_difference_as_percent_of_the_mean_size": 90.3, "mean_absolute_difference_in_changes_between_members_as_percent_of_their_mean_size": 10.0}}}, {"quantity": "the tetragonal (P4₂/nmc) phase's energy over the polar phase's, in meV per formula unit", "methods_and_checks": ["DFT, from structures that the learned potential PET-MAD proposed. Each semilocal functional has its own relaxations, and any other method is a single point on those of r²SCAN+rVV10. The nearest checks against measurements follow, for r²SCAN+rVV10. The tetragonal phase's energy over the monoclinic's at 0 K, against the heats of that change in hot HfO2 and ZrO2: 28% too high on 2 values (mark 30%); the change is 98% off. This missed our marks. Whether the dopants with which one lab found a high remanent polarisation (Y, La, Sr, Ba, Nd, Sm and Er) favour polar over monoclinic HfO2, at 6.25%, more than those with a low one (Al, Ga, In, Mg, Co and Ni): 42 of 42 pairs go the right way. This met our marks. The order within either group wasn't tested. Which way HfO2's phases move with more Y, Sr, Ba, Mg or Ce, against experiment: 5 of 6 go the right way. This met our marks. The wrong one is Mg's."], "members": [{"member": "Hf0.5Zr0.5O2", "r²SCAN+rVV10": 44.1, "r²SCAN": 41.9, "PBEsol": 40.4, "LDA": 37.1, "HSE06": 37.1}, {"member": "HfO2", "note": "Its own record lists a doubt. The cell that is listed as tetragonal is so only on average. It has distorted with the cell's own period, and only 61% of the Hf and Zr that could have eight bonds keep them. An undistorted tetragonal phase would lie higher.", "r²SCAN+rVV10": 62.6, "r²SCAN": 58.3, "PBEsol": 55.9, "LDA": 57.3, "HSE06": 49.8}, {"member": "ZrO2", "r²SCAN+rVV10": 21.1, "r²SCAN": 20.9, "PBEsol": 20.9, "LDA": 11.9, "HSE06": 19.8}], "agreement": {"margin": 2.0, "all methods": {"on_each_member's_sign": {"agree": 3, "disagree": 0}, "on_each_pair's_order": {"agree": 3, "disagree": 0}}, "r²SCAN against r²SCAN+rVV10": {"on_each_member's_sign": {"agree": 3, "disagree": 0}, "on_each_pair's_order": {"agree": 3, "disagree": 0}, "mean_difference": -2.23, "mean_absolute_difference_as_percent_of_the_mean_size": 5.2, "mean_absolute_difference_in_changes_between_members_as_percent_of_their_mean_size": 9.9}, "PBEsol against r²SCAN+rVV10": {"on_each_member's_sign": {"agree": 3, "disagree": 0}, "on_each_pair's_order": {"agree": 3, "disagree": 0}, "mean_difference": -3.53, "mean_absolute_difference_as_percent_of_the_mean_size": 8.3, "mean_absolute_difference_in_changes_between_members_as_percent_of_their_mean_size": 15.7}, "LDA against r²SCAN+rVV10": {"on_each_member's_sign": {"agree": 3, "disagree": 0}, "on_each_pair's_order": {"agree": 3, "disagree": 0}, "mean_difference": -7.17, "mean_absolute_difference_as_percent_of_the_mean_size": 16.8, "mean_absolute_difference_in_changes_between_members_as_percent_of_their_mean_size": 9.4}, "HSE06 against r²SCAN+rVV10": {"on_each_member's_sign": {"agree": 3, "disagree": 0}, "on_each_pair's_order": {"agree": 3, "disagree": 0}, "mean_difference": -7.03, "mean_absolute_difference_as_percent_of_the_mean_size": 16.5, "mean_absolute_difference_in_changes_between_members_as_percent_of_their_mean_size": 27.7}}}, {"quantity": "the polar phase's gap, in eV", "methods_and_checks": ["DFT, from structures that the learned potential PET-MAD proposed. Each semilocal functional has its own relaxations, and any other method is a single point on those of r²SCAN+rVV10. The gap counts a defect's level. The nearest checks against measurements follow. The HSE06 gap, against a film of Hf0.5Zr0.5O2: 6% too high on 1 value (mark 10%). This met our marks."], "members": [{"member": "Hf0.5Zr0.5O2", "r²SCAN+rVV10": 4.29, "r²SCAN": 4.3, "PBEsol": 3.62, "LDA": 3.66, "HSE06": 5.4}, {"member": "HfO2", "r²SCAN+rVV10": 4.43, "r²SCAN": 4.41, "PBEsol": 3.67, "LDA": 3.77, "HSE06": 5.52}, {"member": "ZrO2", "r²SCAN+rVV10": 4.21, "r²SCAN": 4.25, "PBEsol": 3.55, "LDA": 3.58, "HSE06": 5.31}], "agreement": {"margin": 0.03, "all methods": {"on_each_member's_sign": {"agree": 3, "disagree": 0}, "on_each_pair's_order": {"agree": 3, "disagree": 0}}, "r²SCAN against r²SCAN+rVV10": {"on_each_member's_sign": {"agree": 3, "disagree": 0}, "on_each_pair's_order": {"agree": 3, "disagree": 0}, "mean_difference": 0.01, "mean_absolute_difference_as_percent_of_the_mean_size": 0.5, "mean_absolute_difference_in_changes_between_members_as_percent_of_their_mean_size": 27.3}, "PBEsol against r²SCAN+rVV10": {"on_each_member's_sign": {"agree": 3, "disagree": 0}, "on_each_pair's_order": {"agree": 3, "disagree": 0}, "mean_difference": -0.697, "mean_absolute_difference_as_percent_of_the_mean_size": 16.2, "mean_absolute_difference_in_changes_between_members_as_percent_of_their_mean_size": 45.5}, "LDA against r²SCAN+rVV10": {"on_each_member's_sign": {"agree": 3, "disagree": 0}, "on_each_pair's_order": {"agree": 3, "disagree": 0}, "mean_difference": -0.64, "mean_absolute_difference_as_percent_of_the_mean_size": 14.8, "mean_absolute_difference_in_changes_between_members_as_percent_of_their_mean_size": 13.6}, "HSE06 against r²SCAN+rVV10": {"on_each_member's_sign": {"agree": 3, "disagree": 0}, "on_each_pair's_order": {"agree": 3, "disagree": 0}, "mean_difference": 1.1, "mean_absolute_difference_as_percent_of_the_mean_size": 25.5, "mean_absolute_difference_in_changes_between_members_as_percent_of_their_mean_size": 9.1}}}, {"quantity": "the barrier to uniform reversal by the tetragonal structure, in meV per formula unit", "methods_and_checks": ["DFT, from structures that the learned potential PET-MAD proposed. Each semilocal functional has its own relaxations, and any other method is a single point on those of r²SCAN+rVV10. A barrier is its top over the starting state, so it leaves out the larger climb from any lower structure on the way. Barriers have no measured values. The nearest checks against measurements follow, for r²SCAN+rVV10. The steepest slope of a uniform reversal's energy against its polarisation, on the route where it's least, against the coercive fields along c of (111) HfO2 films with Ce, Y or Zr: 7.7 times as large on 5 values (mark 50%). This missed our marks. Films switch by nuclei and moving walls."], "members": [{"member": "Hf0.5Zr0.5O2", "r²SCAN+rVV10": 57.1, "r²SCAN": 56.8, "PBEsol": 52.1, "LDA": 51.4, "HSE06": 55.0}, {"member": "HfO2", "r²SCAN+rVV10": 78.3, "r²SCAN": 75.1, "PBEsol": 70.3, "LDA": 71.1, "HSE06": 69.1}, {"member": "ZrO2", "r²SCAN+rVV10": 35.4, "r²SCAN": 36.8, "PBEsol": 34.3, "LDA": 33.3, "HSE06": 37.4}], "agreement": {"margin": 2.0, "all methods": {"on_each_member's_sign": {"agree": 3, "disagree": 0}, "on_each_pair's_order": {"agree": 3, "disagree": 0}}, "r²SCAN against r²SCAN+rVV10": {"on_each_member's_sign": {"agree": 3, "disagree": 0}, "on_each_pair's_order": {"agree": 3, "disagree": 0}, "mean_difference": -0.7, "mean_absolute_difference_as_percent_of_the_mean_size": 2.9, "mean_absolute_difference_in_changes_between_members_as_percent_of_their_mean_size": 10.7}, "PBEsol against r²SCAN+rVV10": {"on_each_member's_sign": {"agree": 3, "disagree": 0}, "on_each_pair's_order": {"agree": 3, "disagree": 0}, "mean_difference": -4.7, "mean_absolute_difference_as_percent_of_the_mean_size": 8.3, "mean_absolute_difference_in_changes_between_members_as_percent_of_their_mean_size": 16.1}, "LDA against r²SCAN+rVV10": {"on_each_member's_sign": {"agree": 3, "disagree": 0}, "on_each_pair's_order": {"agree": 3, "disagree": 0}, "mean_difference": -5.0, "mean_absolute_difference_as_percent_of_the_mean_size": 8.8, "mean_absolute_difference_in_changes_between_members_as_percent_of_their_mean_size": 11.9}, "HSE06 against r²SCAN+rVV10": {"on_each_member's_sign": {"agree": 3, "disagree": 0}, "on_each_pair's_order": {"agree": 3, "disagree": 0}, "mean_difference": -3.1, "mean_absolute_difference_as_percent_of_the_mean_size": 7.8, "mean_absolute_difference_in_changes_between_members_as_percent_of_their_mean_size": 26.1}}}, {"quantity": "the barrier to uniform reversal across the cation planes, in meV per formula unit", "methods_and_checks": ["DFT, from structures that the learned potential PET-MAD proposed. Each semilocal functional has its own relaxations, and any other method is a single point on those of r²SCAN+rVV10. A barrier is its top over the starting state, so it leaves out the larger climb from any lower structure on the way. Barriers have no measured values. The nearest checks against measurements follow, for r²SCAN+rVV10. The steepest slope of a uniform reversal's energy against its polarisation, on the route where it's least, against the coercive fields along c of (111) HfO2 films with Ce, Y or Zr: 7.7 times as large on 5 values (mark 50%). This missed our marks. Films switch by nuclei and moving walls."], "members": [{"member": "Hf0.5Zr0.5O2", "r²SCAN+rVV10": 147.0, "r²SCAN": 162.4, "PBEsol": 150.0, "LDA": 144.6, "HSE06": 179.8}, {"member": "HfO2", "r²SCAN+rVV10": 164.6, "r²SCAN": 179.8, "PBEsol": 166.4, "LDA": 161.4, "HSE06": 195.3}, {"member": "ZrO2", "r²SCAN+rVV10": 129.6, "r²SCAN": 145.5, "PBEsol": 134.3, "LDA": 128.4, "HSE06": 165.4}], "agreement": {"margin": 2.0, "all methods": {"on_each_member's_sign": {"agree": 3, "disagree": 0}, "on_each_pair's_order": {"agree": 3, "disagree": 0}}, "r²SCAN against r²SCAN+rVV10": {"on_each_member's_sign": {"agree": 3, "disagree": 0}, "on_each_pair's_order": {"agree": 3, "disagree": 0}, "mean_difference": 15.5, "mean_absolute_difference_as_percent_of_the_mean_size": 10.5, "mean_absolute_difference_in_changes_between_members_as_percent_of_their_mean_size": 2.0}, "PBEsol against r²SCAN+rVV10": {"on_each_member's_sign": {"agree": 3, "disagree": 0}, "on_each_pair's_order": {"agree": 3, "disagree": 0}, "mean_difference": 3.17, "mean_absolute_difference_as_percent_of_the_mean_size": 2.2, "mean_absolute_difference_in_changes_between_members_as_percent_of_their_mean_size": 8.3}, "LDA against r²SCAN+rVV10": {"on_each_member's_sign": {"agree": 3, "disagree": 0}, "on_each_pair's_order": {"agree": 3, "disagree": 0}, "mean_difference": -2.27, "mean_absolute_difference_as_percent_of_the_mean_size": 1.5, "mean_absolute_difference_in_changes_between_members_as_percent_of_their_mean_size": 5.7}, "HSE06 against r²SCAN+rVV10": {"on_each_member's_sign": {"agree": 3, "disagree": 0}, "on_each_pair's_order": {"agree": 3, "disagree": 0}, "mean_difference": 33.1, "mean_absolute_difference_as_percent_of_the_mean_size": 22.5, "mean_absolute_difference_in_changes_between_members_as_percent_of_their_mean_size": 14.6}}}, {"quantity": "the barrier on the lowest free path found, in meV per formula unit", "methods_and_checks": ["DFT, from structures that the learned potential PET-MAD proposed. Each semilocal functional has its own relaxations, and any other method is a single point on those of r²SCAN+rVV10. A barrier is its top over the starting state, so it leaves out the larger climb from any lower structure on the way. On a free path the rows of atoms needn't reverse in step, so its barrier depends on the cell's size. The main method is r²SCAN+rVV10. The other methods have only the saddle that is highest in the main one. Barriers have no measured values. The nearest checks against measurements follow, for r²SCAN+rVV10. The steepest slope of a uniform reversal's energy against its polarisation, on the route where it's least, against the coercive fields along c of (111) HfO2 films with Ce, Y or Zr: 7.7 times as large on 5 values (mark 50%). This missed our marks. Films switch by nuclei and moving walls."], "members": [{"member": "Hf0.5Zr0.5O2", "note": "Its own record lists a doubt. On the free path HSE06 has only a point at the r²SCAN+rVV10 top, and is much lower there. Its own top may lie elsewhere on that path and be higher. The free path's top lies at 0.90 eV a cell in PET-MAD and 1.51 in r²SCAN+rVV10, where an atom has moved 0.11 Å from the path. So the search is a poor guide here, and it wasn't tested that this saddle still joins the two states.", "r²SCAN+rVV10": 47.0, "r²SCAN": 23.3, "PBEsol": 50.8, "LDA": 42.8, "HSE06": 3.4}, {"member": "HfO2", "note": "Its own record lists a doubt. On the free path HSE06 has only a point at the r²SCAN+rVV10 top, and is much lower there. Its own top may lie elsewhere on that path and be higher. The free path's top lies at 0.70 eV a cell in PET-MAD and 1.48 in r²SCAN+rVV10, where an atom has moved 0.09 Å from the path. So the search is a poor guide here, and it wasn't tested that this saddle still joins the two states.", "r²SCAN+rVV10": 46.3, "r²SCAN": 22.8, "PBEsol": 47.7, "HSE06": 3.9}, {"member": "ZrO2", "note": "Its own record lists a doubt. The free path's top lies at 1.36 eV a cell in PET-MAD and 0.86 in r²SCAN+rVV10, where an atom has moved 0.51 Å from the path. So the search is a poor guide here, and it wasn't tested that this saddle still joins the two states.", "r²SCAN": 24.9, "PBEsol": 27.6}]}, {"quantity": "the polarisation that reverses by the tetragonal structure, in μC/cm²", "methods_and_checks": ["DFT, from structures that the learned potential PET-MAD proposed. Each semilocal functional has its own relaxations, and any other method is a single point on those of r²SCAN+rVV10. The nearest checks against measurements follow, for r²SCAN+rVV10. The polarisation by the tetragonal route, against spontaneous ones inferred from Y-doped HfO2 films: 12% off on 3 values (mark 20%). This met our marks. That polarisation, against √3 times the remanent one of (111) HfO2 films with Ce, Y or Zr: 2.1 times as large on 5 values (mark 20%); the changes are 46% off; 2 of 2 go the right way. This missed our marks. A remanent value counts only the part of a film that is polar and switches."], "members": [{"member": "Hf0.5Zr0.5O2", "r²SCAN+rVV10": 50.2, "r²SCAN": 46.4, "PBEsol": 50.5, "LDA": 53.6}, {"member": "HfO2", "r²SCAN+rVV10": 51.0, "r²SCAN": 47.7, "PBEsol": 51.0, "LDA": 54.1}, {"member": "ZrO2", "r²SCAN+rVV10": 49.2, "r²SCAN": 44.6, "PBEsol": 49.9, "LDA": 53.1}], "agreement": {"margin": 0.3, "all methods": {"on_each_member's_sign": {"agree": 3, "disagree": 0}, "on_each_pair's_order": {"agree": 3, "disagree": 0}}, "r²SCAN against r²SCAN+rVV10": {"on_each_member's_sign": {"agree": 3, "disagree": 0}, "on_each_pair's_order": {"agree": 3, "disagree": 0}, "mean_difference": -3.9, "mean_absolute_difference_as_percent_of_the_mean_size": 7.8, "mean_absolute_difference_in_changes_between_members_as_percent_of_their_mean_size": 72.2}, "PBEsol against r²SCAN+rVV10": {"on_each_member's_sign": {"agree": 3, "disagree": 0}, "on_each_pair's_order": {"agree": 3, "disagree": 0}, "mean_difference": 0.333, "mean_absolute_difference_as_percent_of_the_mean_size": 0.7, "mean_absolute_difference_in_changes_between_members_as_percent_of_their_mean_size": 38.9}, "LDA against r²SCAN+rVV10": {"on_each_member's_sign": {"agree": 3, "disagree": 0}, "on_each_pair's_order": {"agree": 3, "disagree": 0}, "mean_difference": 3.47, "mean_absolute_difference_as_percent_of_the_mean_size": 6.9, "mean_absolute_difference_in_changes_between_members_as_percent_of_their_mean_size": 44.4}}}, {"quantity": "the polarisation that reverses across the cation planes, in μC/cm²", "methods_and_checks": ["DFT, from structures that the learned potential PET-MAD proposed. Each semilocal functional has its own relaxations, and any other method is a single point on those of r²SCAN+rVV10. The nearest checks against measurements follow, for r²SCAN+rVV10. The polarisation by the tetragonal route, against spontaneous ones inferred from Y-doped HfO2 films: 12% off on 3 values (mark 20%). This met our marks. That polarisation, against √3 times the remanent one of (111) HfO2 films with Ce, Y or Zr: 2.1 times as large on 5 values (mark 20%); the changes are 46% off; 2 of 2 go the right way. This missed our marks. A remanent value counts only the part of a film that is polar and switches."], "members": [{"member": "Hf0.5Zr0.5O2", "r²SCAN+rVV10": 71.0, "r²SCAN": 74.3, "PBEsol": 70.8, "LDA": 69.7}, {"member": "HfO2", "r²SCAN+rVV10": 71.1, "r²SCAN": 73.8, "PBEsol": 71.0, "LDA": 70.0}, {"member": "ZrO2", "r²SCAN+rVV10": 71.3, "r²SCAN": 75.4, "PBEsol": 70.8, "LDA": 69.5}], "agreement": {"margin": 0.3, "all methods": {"on_each_member's_sign": {"agree": 3, "disagree": 0}, "on_each_pair's_order": {"agree": 0, "disagree": 1, "too_close_to_tell": 2}}, "r²SCAN against r²SCAN+rVV10": {"on_each_member's_sign": {"agree": 3, "disagree": 0}, "on_each_pair's_order": {"agree": 0, "disagree": 0, "too_close_to_tell": 3}, "mean_difference": 3.37, "mean_absolute_difference_as_percent_of_the_mean_size": 4.7, "mean_absolute_difference_in_changes_between_members_as_percent_of_their_mean_size": null}, "PBEsol against r²SCAN+rVV10": {"on_each_member's_sign": {"agree": 3, "disagree": 0}, "on_each_pair's_order": {"agree": 0, "disagree": 0, "too_close_to_tell": 3}, "mean_difference": -0.267, "mean_absolute_difference_as_percent_of_the_mean_size": 0.4, "mean_absolute_difference_in_changes_between_members_as_percent_of_their_mean_size": null}, "LDA against r²SCAN+rVV10": {"on_each_member's_sign": {"agree": 3, "disagree": 0}, "on_each_pair's_order": {"agree": 0, "disagree": 0, "too_close_to_tell": 3}, "mean_difference": -1.4, "mean_absolute_difference_as_percent_of_the_mean_size": 2.0, "mean_absolute_difference_in_changes_between_members_as_percent_of_their_mean_size": null}}}]}